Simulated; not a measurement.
{"formula": "Au3Bi", "space_group": "Pmmn", "property": "optical response and colour of a metal", "method": {"name": "r²SCAN", "program": "dft", "known_error": "In our tests on 21 metals, its reflectance near 633 nm missed the measured one by 4 percentage points in the median, but by 19 to 28 in copper, TiN and AuAl₂, and in an earlier test by 38 in VN."}, "notes": ["The spectrum is that of independent particles, without local fields or spin–orbit coupling. The free electrons' damping isn't calculated, but taken as 0.1 eV. The transitions between bands are smeared by 0.1 eV, and their lifetimes, which would smooth peaks and dips, are left out.", "A reflectance is a flat surface's at normal incidence, and the colour is that of its mirror reflection in daylight. They and ε are means over polarisations. The film is free-standing and has that mean ε, and the sunlight is AM1.5G. The sphere is far smaller than the wavelength, and a value for a range is a mean over photon energy.", "r²SCAN puts the filled d bands of Au too high, so any transitions from them begin too low, in a true metal by some tenths of an eV.", "The lowest plasmon is taken as the first energy at which ε₁ rises through zero with an ε₂ under 2, or under 5 if that zero is sharp. The strongest peak of energy loss can lie far higher. Over 8 eV ε₁ often grazes zero, so the plasmon can be many eV wide, and another zero could have counted. Its energy hasn't been tested against measurement."], "values": {"unscreened_plasma_energy_of_free_electrons_eV": 5.58, "least_unscreened_plasma_energy_over_polarisations_eV": 5.14, "polarisation_of_plasmon_and_onset": "along a", "lowest_plasmon_eV": 10.98, "interband_onset_eV": null, "reflectance_percent": {"450 nm": 62, "550 nm": 60, "633 nm": 62, "650 nm": 63}, "permittivity_at_633_nm": {"ε1": -7.0, "ε2": 21}, "interband_ε2": {"0.5 eV": 72, "0.75 eV": 61, "1 eV": 40, "1.25 eV": 34, "1.5 eV": 28, "2 eV": 21, "3 eV": 14, "5 eV": 5.5}, "plasmonic_quality_−ε1/ε2_at_633_nm": 0.33, "colour_CIELAB": {"L*": 82, "a*": 1, "b*": -1, "C*": 1}, "sunlight_absorbed_by_an_opaque_piece_percent": 33, "daylight_through_a_10_nm_film_percent": 20, "width_of_hyperbolic_range_eV": 0.0, "absorption_of_a_small_sphere_in_water_um2_per_um3": {"400 to 700 nm": 14, "700 to 1350 nm": 4.1}, "mean_interband_ε2_from_800_to_2500_nm": 46}, "structure": {"origin_choice": 2, "cell": {"a": 4.534, "b": 5.971, "c": 6.212}, "sites": [["Au", "2a", 0.25, 0.25, 0.24], ["Au", "4e", 0.25, 0.0056, 0.6463], ["Bi", "2b", 0.25, 0.75, 0.1146]], "relaxed_in": "r²SCAN", "starting_structure": "a calculated one, made by putting other elements into a structure from the Materials Project or the Crystallography Open Database and relaxing it with the learned potential PET-OMat"}, "ground_state": {"method": "r²SCAN", "program": "dft", "energy_above_hull_meV_per_atom": 48, "magnetic_order": "none"}, "notes_on_the_results": {"notes": ["The free electrons' plasma energy is 5.58 eV (6.1 along a, 5.4 along b and 5.1 along c). The plasmon is given for light polarised along a, where the crystal conducts best. With the transitions between bands, the lowest plasmon lies at 10.98 eV, where that polarisation's ε₁ rises through zero and ε₂, with the free electrons' part, is 1.5.", "For light polarised along a, the ε₂ of the transitions between bands is already over 1 at 0.3 eV, the lowest energy that is looked at, so no onset is given. A clear window, in which it stays under 1 just above the plasmon, is looked for only where the plasmon lies under 5 eV.", "At 633 nm, depending on the polarisation, it reflects 59% along a, 62% along b and 64% along c, a contrast of 4 points by the unrounded values.", "The absorption of a small sphere of it in water has no strong, clear peak between 0.5 and 5 eV, but rises to 94 μm² per μm³ by 5 eV. The sphere's plasmon needs ε₁ near −3.5 and a small ε₂."]}, "run_times": {"this_property": ["r²SCAN single point with independent-particle optics (8 atoms, 350 k-points, 175-point k-mesh for the optics, 123 bands, k·p interpolation between the k-points): 84 s on 4 vCPUs (AMD EPYC)."]}}